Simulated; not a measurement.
{"formula": "LuF3", "space_group": "P-3m1", "property": "effective masses", "method": {"name": "r²SCAN without spin–orbit coupling or phonons, as the bare bands' conductivity masses, averaged over each edge's carriers at 300 K", "program": "The DFT code and BoltzTraP2 26.3.1", "known_error": "In our tests against HSE06 with spin–orbit coupling, r²SCAN's mean masses were 8% off for the electrons of 12 semiconductors and 13% off for the holes of nine, which were mostly too light."}, "notes": ["A carrier's mass is the harmonic mean over directions.", "The distance to the next band is the least at one k-point, among the states within 0.1 eV of the edge.", "Spin–orbit coupling on its heavy atoms can change the masses markedly.", "r²SCAN puts lutetium's filled 4f level too high, so it may form the valence top here or mix into it, where a real crystal's doesn't.", "The remaining notes are on the crystal's structure and ground state.", "r²SCAN puts Lu's filled 4f levels above fluorine's 2p band, so a fluoride's gap can be too narrow in r²SCAN. In our tests two Lu fluorides' gaps lay 1.2 to 1.3 eV under those with Y in place of Lu, against 0.2 to 0.3 in HSE06.", "The gap of a halide in r²SCAN is typically 25 to 35% too narrow, by our tests."], "caution": "The crystal's structure or ground state is in some doubt; see the notes after the results.", "structure": {"cell": {"a": 3.866, "c": 4.268}, "sites": [["Lu", "1a", 0, 0, 0], ["F", "1b", 0, 0, 0.5], ["F", "2d", "1/3", "2/3", 0.1095]], "relaxed_in": "r²SCAN", "starting_structure": "a calculated one from the Materials Project"}, "values": {"electron_mass_mₑ": 0.53, "electron_masses_by_direction_mₑ": {"in the ab plane": 0.52, "along c": 0.55}, "electron_density_of_states_mass_mₑ": 0.53, "effective_density_of_conduction_states_at_300_K_per_cm3": 9.6e+18, "conduction_bottom_at": "Γ", "distance_to_the_next_conduction_band_eV": 1.1, "hole_mass_mₑ": 2.5, "hole_masses_by_direction_mₑ": {"in the ab plane": 3.5, "along c": 1.6}, "hole_density_of_states_mass_mₑ": 4.0, "effective_density_of_valence_states_at_300_K_per_cm3": 2e+20, "valence_top_at": "K", "distance_to_the_next_valence_band_eV": 0.33}, "ground_state": {"method": "r²SCAN", "program": "dft", "energy_above_hull_meV_per_atom": 65, "magnetic_order": "none"}, "notes_on_the_results": {"notes": ["The remaining notes are on the crystal's structure and ground state.", "The crystal lies 65 meV per atom above another structure of this formula, one built by analogy with a form of ErF₃, in space group Pnma."]}, "run_times": {"this_property": ["r²SCAN single point with band energies, 5 runs (4 atoms, 180 k-points): from 6 s (bands at 120 k-points) to 9 s (bands at 320 k-points) on 4 vCPUs (Intel Xeon), summing to 33 s.", "BoltzTraP2, band interpolation and Boltzmann transport (4 atoms, 4 bands, 310 irreducible k-points): 15 s on 4 vCPUs (AMD EPYC).", "Together these used 3.2 vCPU-minutes."]}}